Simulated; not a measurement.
{"formula": "MgIn2Ga3", "space_group": "C2/c", "property": "electric field gradients and quadrupole couplings", "method": {"name": "r²SCAN", "program": "dft", "known_error": "In our tests on 74 crystals, 83 quadrupole couplings of various elements lay typically 10% from the measured ones, and within 25% four times in five, though small ones can be far off."}, "notes": ["The gradients are for atoms at rest. Vzz is the tensor's principal value of largest size. A coupling is the size of eQVzz/h, for the isotope's tabulated quadrupole moment Q (Stone, IAEA, INDC(NDS)-0833, 2021). A site's number counts its element's sites in the structure's order.", "Spin–orbit coupling is left out, which can move the gradients at and beside In. In our tests it moved some heavy elements' by next to nothing, and Bi's in Bi₂Se₃ by over half."], "caution": "Some of these results are doubtful; see the notes after them.", "values": {"sites": {"Mg": {"Vzz_1e21_V_per_m2": 0.84, "asymmetry": 0.13, "isotope": "25Mg", "quadrupole_coupling_size_MHz": 4.03, "highest_NQR_line_MHz": 1.21}, "In": {"Vzz_1e21_V_per_m2": -3.72, "asymmetry": 0.51, "isotope": "115In", "quadrupole_coupling_size_MHz": 69.5, "highest_NQR_line_MHz": 11.3}, "Ga1": {"Vzz_1e21_V_per_m2": 5.42, "asymmetry": 0.97, "isotope": "69Ga", "quadrupole_coupling_size_MHz": 22.4, "highest_NQR_line_MHz": 12.9}, "Ga2": {"Vzz_1e21_V_per_m2": 3.0, "asymmetry": 0.74, "Vzz_axis": "at 61° to its shortest bond (to Ga)", "isotope": "69Ga", "quadrupole_coupling_size_MHz": 12.4, "highest_NQR_line_MHz": 6.75}}}, "structure": {"cell": {"a": 5.877, "b": 8.87, "c": 9.885, "beta": 98.41}, "sites": [["Mg", "4e", 0, 0.1232, 0.25], ["In", "8f", 0.2455, 0.108, 0.5831], ["Ga", "4e", 0, 0.6356, 0.25], ["Ga", "8f", 0.2464, 0.3569, 0.1035]], "relaxed_in": "r²SCAN", "starting_structure": "a calculated one from the Alexandria database"}, "ground_state": {"method": "r²SCAN", "program": "dft", "energy_above_hull_meV_per_atom": 110, "magnetic_order": "none"}, "notes_on_the_results": {"notes": ["At Ga2, a coarser mesh of k-points changes the gradient by 6%.", "By Löwdin's projections, Ga1's p orbital along the axis of Vzz holds 0.54 electrons, and the two across it 0.71 each on average; Ga2's p orbital along the axis of Vzz holds 0.63 electrons, and the two across it 0.73 each on average. These counts move charge from anions to cations, so they compare only between sites with like neighbours, and to about 0.03 electron. In our tests an imbalance of under 0.2 electron followed the gradient poorly.", "At Mg and In, a coarser mesh of k-points may change the gradient by up to a quarter, or by 0.04 × 10²¹ V/m² where it is small.", "Where the asymmetry is near 1, Vzz's sign and axis say little.", "The remaining notes are on the crystal's structure and ground state.", "The crystal's relaxation moved far from the starting structure."]}, "run_times": {"this_property": ["r²SCAN single point with electric field gradients, 2 runs (12 atoms): 12 s (336 k-points) and 28 s (864 k-points) on 16 vCPUs (AMD EPYC).", "r²SCAN single point (12 atoms, 336 k-points): 20 s on 16 vCPUs (AMD EPYC).", "Together these used 16 vCPU-minutes."]}}